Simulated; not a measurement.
{"formula": "RbCuCrCl6", "space_group": "C2", "property": "refractive index and optical absorption", "method": {"name": "r²SCAN+U+rVV10 by independent particles, moved to HSE06's gap, without excitons, local fields, phonons or spin–orbit coupling", "program": "dft", "known_error": "We have no test on magnets, and in our tests on 54 other crystals with direct gaps over 1.2 eV, it missed the refractive index measured below the gap by 3% on average."}, "notes": ["The onsets share the error of HSE06's gap. In our tests on 44 magnetic insulators of 3d metals, HSE06 missed the measured gap, mostly an edge of absorption, by 0.7 eV on average, and was usually too wide.", "The remaining notes are on the crystal's structure and ground state.", "r²SCAN binds monovalent Cu in halides too weakly against divalent Cu and the metal, by 0.3 to 0.5 eV for each Cu atom in our tests against measurement. So it makes the real CuCl, CuBr and CuI unstable, and halides with less Cu too stable.", "r²SCAN+U+rVV10 can choose the wrong magnetic order, or give one to a crystal that really has none."], "caution": "Some of these results are doubtful; see the notes after them.", "values": {"refractive_index_at_long_wavelengths": 1.77, "electronic_permittivity": 3.12, "refractive_index_at_589_nm": 1.81, "refractive_index_at_589_nm_by_polarisation": {"at 34° from c": 1.73, "at 37° from a": 1.83, "along b": 1.88}, "birefringence_at_long_wavelengths": 0.117, "birefringence_at_589_nm": 0.148, "abbe_number": 19, "onset_of_direct_absorption_at_1_per_μm_eV": 2.88, "onset_above_band_gap_eV": 0.03, "onset_of_direct_absorption_at_10_per_μm_eV": 3.69, "direct_absorption_at_589_nm_per_μm": 0, "efficiency_of_an_ideal_solar_cell_0.5_μm_thick_by_direct_absorption_percent": 2.6}, "structure": {"cell": {"a": 6.395, "b": 10.376, "c": 7.282, "beta": 92.93}, "sites": [["Rb", "2a", 0, 0, 0], ["Cu", "2b", 0, 0.6885, 0.5], ["Cr", "2b", 0, 0.3515, 0.5], ["Cl", "4c", 0.127, 0.525, 0.6884], ["Cl", "4c", 0.1605, 0.2078, 0.7054], ["Cl", "4c", 0.1898, 0.8433, 0.6651]], "relaxed_in": "r²SCAN+U+rVV10 (U = 1 eV on Cr)", "starting_structure": "a calculated one from the Alexandria database"}, "ground_state": {"method": "r²SCAN+U+rVV10", "program": "dft", "energy_above_hull_meV_per_atom": 52, "magnetic_order": "antiferromagnetic"}, "notes_on_the_results": {"notes": ["Every transition is moved up by 1.94 eV, which makes the least direct gap 2.88 eV, as in HSE06. The band gap in HSE06 is 2.86 eV, and without phonons nothing is absorbed between the two.", "The transition across r²SCAN+U+rVV10's least direct gap is forbidden or nearly so: its Kane energy 2|p|²/m is under 0.01 eV. No transition at that point up to 3.0 eV higher has a mean Kane energy of 1 eV.", "Some polarisation reaches 1 per μm at 2.88 eV, and each has done so by 3.33 eV. But they don't all reach it at once until 3.87 eV.", "Up to 10 eV, the mean ε₂, smoothed by 0.1 eV, has 6 peaks, of which the lowest in energy and the most prominent are 1.2 at 4.0 eV, 1.4 at 4.9 eV, 3.1 at 6.7 eV and 2.0 at 7.8 eV.", "Sunlight (AM1.5G) offers 2.7 mA/cm² above the band gap of 2.86 eV, of which a film 500 nm thick on a mirror, with no reflection at its front, absorbs 1.1. With only the radiative loss of a perfect absorber with that gap, a film's efficiency would be 2.6%. That is as uncertain as the absorption near the edge.", "The shift exceeds the gap that it corrects, so the strength of the absorption near the edge is uncertain. Where that absorption is strong, the index is uncertain too, even at long wavelengths. In a magnet one shift for all transitions is crude, and those within an ion's own shell, which colour many such crystals, are missing.", "The remaining notes are on the crystal's structure and ground state.", "The crystal's relaxation began in space group P312 with 9 atoms in the primitive cell, and didn't keep that symmetry.", "The crystal has moments on Cu, which has no U, and in our tests on such compounds the gap in r²SCAN+U+rVV10 was typically a third of HSE06's."]}, "run_times": {"this_property": ["HSE06 single point with band energies (18 atoms, 24 k-points, bands at 6 k-points, spin-polarised): 97 s on 32 vCPUs (Intel Xeon).", "r²SCAN+U+rVV10 single point with independent-particle optics (18 atoms, 96 k-points, 181 bands, k·p interpolation between the k-points, spin-polarised): 2.8 min on 16 vCPUs (Intel Xeon).", "r²SCAN+U+rVV10 single point with independent-particle optics (18 atoms, 96 k-points, 1 k-point for the optics, 38 empty bands, spin-polarised): 99 s on 16 vCPUs (Intel Xeon).", "Together these used 2.0 vCPU-hours."]}}